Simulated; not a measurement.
{"material": "HfRh₃ on β-Ga₂O₃(100)", "family": "contacts to zinc oxide and gallium oxide", "design": {"semiconductor": "beta-Ga2O3", "face": "(100)", "contact": "HfRh3"}, "name": "HfRh₃ on β-Ga₂O₃(100)", "semiconductor": "beta-Ga2O3", "semiconductor_face": "(100)", "contact": "HfRh3", "contact_structure": "relaxed from COD 1537856", "contact_space_group": "Pm-3m", "spin": "none, so any magnetic order is left out", "terminating_element": null, "segregated_element": null, "method": "Periodic cells of alternating semiconductor and contact, each with two interfaces and its own orientation of the contact, which takes the strain. The learned potential PET-MAD chose each cell's endings and arrangement. The DFT code then relaxed all but the semiconductor's middle in r²SCAN (PAW, 480 eV). A barrier joins r²SCAN's Fermi level to the bulk's HSE06 band edges through the electrostatic potential in that middle. It and the interface energy are means of the cell's two interfaces. The interface energy is against the bulk semiconductor and the strained contact, whose strain energy is the learned potential's, at the chemical potentials given, which are in the middle of any range that is left free, and against the pure element for any added atoms. That with no reservoir has each cell at the potentials that favour it least, of those that the two crystals allow. A relaxation has settled once its forces are under 0.12 eV/Å and the next step promises under 0.03 eV, or once they are under 0.35 eV/Å and two steps have gained under 0.03 eV.", "check_against_measurements": {"summary": "This method failed its comparison with measurements on such contacts. Against published electron barriers of 28 contacts on ZnO and β-Ga₂O₃, it was 0.57 eV off (root mean square), and 0.28 eV too low on average. The difference between two contacts was 0.75 eV off, which is worse than the 0.25 eV of predicting none, as it makes barriers vary with the metal far more than measured ones do. Compounds and interface energies are unchecked. That comparison came before the search was made to favour stoichiometric faces, and a rerun of most of its cases was still worse than predicting none. The calculated gaps of ZnO and β-Ga₂O₃ are only 2.50 and 4.19 eV, against a measured 3.35 (as quoted in Allen's thesis, University of Canterbury, 2008) and 4.88 (as quoted by Mock et al., Physical Review B 96, 245205, 2017), so hole barriers are probably too low. So these values are this method's, and aren't known to be a real contact's.", "properties": {}}, "notes": ["every interface is clean and at 0 K; the search lets the outer 3 to 4 Å of each crystal mix, which for a reactive metal can take up most or all of the contact, as that may be only 11 Å thick", "the search is short and can miss the lowest arrangement, and the barriers have no image lowering or band bending", "the k-mesh is shifted to leave out the zone's centre, so states at a band's very edge aren't sampled; a negative barrier means that the Fermi level lies in the band, and its size is rough", "in choosing the cells, any more or less O than a stoichiometric face has was priced at whichever end of the semiconductor's range of chemical potentials favours it least"], "caution": "Some of these results are doubtful; see the notes after them.", "electron_barrier_eV": 0.6, "hole_barrier_eV": 3.58, "hse06_band_gap_eV": 4.19, "interface_energy_J_per_m2": 0.23, "interface_energy_with_no_reservoir_J_per_m2": 1.44, "values_are": "means over the cells", "cells_without_a_result": 0, "barrier_standard_error_eV": 0.21, "barrier_standard_error_is": "from these cells' scatter", "chemical_potentials_against_the_elements_eV": {"Ga": -2.61, "O": -1.74, "Hf": -1.56, "Rh": -0.52}, "cells": [{"contact_face": "(110)", "contact_strains_percent": [4.9, 3.5], "area_angstrom2": 70.6, "formula": "Ga64Hf20O96Rh45", "electron_barrier_eV": 1.03, "hole_barrier_eV": 3.16, "interface_energy_J_per_m2": 0.3, "k_mesh": [6, 2, 1], "largest_force_eV_per_angstrom": 0.106, "relaxation_settled": true, "thickest_mixed_layer_angstrom": 2.2, "contact_atoms": 65, "contact_atoms_over_3.6_angstrom_from_the_semiconductors": 39, "structure_from_the_learned_potential": {"lattice_angstrom": [[0.0, 5.808, 0.0], [-12.153, 0.0, 0.0], [-1.454, -0.897, 39.986]], "species": ["Hf", "Hf", "Rh", "Hf", "Rh", "Rh", "Rh", "Rh", "Rh", "Rh", "Rh", "Rh", "Rh", "Hf", "Rh", "Hf", "Hf", "Ga", "Ga", "Ga", "O", "O", "O", "O", "O", "O", "O", "Hf", "O", "Ga", "Ga", "Ga", "Ga", "Ga", "O", "O", "O", "O", "O", "O", "O", "O", "Ga", "Ga", "Ga", "Ga", "Ga", "Ga", "Ga", "Ga", "O", "O", "O", "O", "O", "O", "O", "O", "O", "O", "O", "O", "O", "O", "O", "O", "Ga", "Ga", "Ga", "Ga", "Ga", "Ga", "Ga", "Ga", "O", "O", "O", "O", "O", "O", "O", "O", "Ga", "Ga", "Ga", "Ga", "Ga", "Ga", "Ga", "Ga", "O", "O", "O", "O", "O", "O", "O", "O", "O", "O", "O", "O", "O", "O", "O", "O", "Ga", "Ga", "Ga", "Ga", "Ga", "Ga", "Ga", "Ga", "O", "O", "O", "O", "O", "O", "O", "O", "Ga", "Ga", "Ga", "Ga", "Ga", "Ga", "Ga", "Ga", "O", "O", "O", "O", "O", "O", "O", "O", "O", "O", "O", "O", "O", "O", "O", "O", "Ga", "Ga", "Ga", "Ga", "Ga", "Ga", "Ga", "Ga", "O", "O", "O", "O", "O", "O", "O", "O", "Ga", "Ga", "Ga", "Ga", "Ga", "O", "O", "Hf", "O", "O", "O", "O", "O", "O", "Ga", "Ga", "Hf", "Ga", "Hf", "Hf", "Rh", "Rh", "Rh", "Rh", "Rh", "Rh", "Rh", "Rh", "Hf", "Rh", "Rh", "Hf", "Hf", "Rh", "Rh", "Rh", "Rh", "Rh", "Rh", "Hf", "Hf", "Hf", "Rh", "Rh", "Rh", "Rh", "Rh", "Rh", "Rh", "Rh", "Rh", "Hf", "Hf", "Hf", "Rh", "Rh", "Rh", "Rh", "Rh", "Rh", "Rh", "Rh", "Rh"], "cartesian_positions_angstrom": [[-3.716, 4.057, -16.093], [-11.764, 4.057, -16.05], [-7.723, 1.159, -16.05], [-7.686, 4.062, -15.97], [-11.801, 1.172, -15.95], [-3.701, 1.149, -15.898], [-1.593, 5.581, -14.718], [-1.626, 2.52, -14.688], [-9.819, 5.697, -14.696], [-9.836, 2.536, -14.628], [-5.704, 2.565, -14.508], [-5.688, 5.569, -14.509], [-3.556, 4.068, -13.56], [-7.684, 1.122, -13.418], [-8.053, 4.043, -13.383], [-3.323, 1.142, -13.12], [-11.946, 1.237, -13.08], [-10.756, 4.22, -13.042], [-1.164, 4.043, -12.813], [-5.813, 4.067, -12.43], [-1.467, 0.966, -11.773], [-7.791, 1.201, -11.362], [-10.679, 1.379, -11.361], [-4.122, 1.624, -11.227], [-10.446, 4.306, -11.104], [-7.502, 4.122, -11.065], [-1.75, 4.089, -10.995], [-9.122, 2.78, -10.929], [-4.648, 4.538, -10.982], [-3.364, 3.243, -10.597], [-1.523, -0.029, -10.171], [-10.665, 0.011, -10.064], [-7.578, 5.66, -10.051], [-4.562, 0.311, -9.96], [-0.044, 0.02, -9.104], [-2.99, 0.094, -9.054], [-9.119, 0.086, -9.073], [-6.105, 0.18, -9.028], [-9.099, 2.88, -8.928], [-12.134, 2.84, -8.912], [-3.091, 2.894, -8.821], [-6.035, 2.927, -8.858], [-1.455, 2.926, -7.9], [-10.691, 2.927, -7.862], [-7.524, 2.923, -7.862], [-4.622, 2.973, -7.75], [-0.012, 5.754, -7.072], [-9.124, 5.768, -7.049], [-3.007, -0.034, -7.036], [-6.089, -0.027, -7.037], [-7.612, 4.574, -7.056], [-10.626, 4.565, -7.05], [-1.52, 4.548, -7.022], [-4.548, 4.618, -6.974], [-1.521, 1.338, -6.891], [-10.616, 1.332, -6.9], [-7.618, 1.346, -6.88], [-4.548, 1.342, -6.865], [-3.027, 0.158, -5.044], [0.008, 0.148, -5.071], [-9.116, 0.15, -5.057], [-6.092, 0.155, -5.054], [-3.038, 2.77, -4.931], [0.0, 2.77, -4.931], [-9.115, 2.77, -4.931], [-6.076, 2.77, -4.931], [-1.519, 1.561, -4.864], [-10.634, 1.561, -4.864], [-7.596, 1.561, -4.864], [-4.557, 1.561, -4.864], [-3.038, 4.38, -4.054], [0.0, 4.38, -4.054], [-9.115, 4.38, -4.054], [-6.076, 4.38, -4.054], [-1.519, 4.423, -3.02], [-10.634, 4.423, -3.02], [-7.596, 4.423, -3.02], [-4.557, 4.423, -3.02], [-1.519, 1.426, -2.931], [-10.634, 1.426, -2.931], [-7.596, 1.426, -2.931], [-4.557, 1.426, -2.931], [0.0, 1.469, -1.897], [-9.115, 1.469, -1.897], [-6.076, 1.469, -1.897], [-3.038, 1.469, -1.897], [-1.519, 4.288, -1.087], [-10.634, 4.288, -1.087], [-7.596, 4.288, -1.087], [-4.557, 4.288, -1.087], [0.0, 3.079, -1.02], [-9.115, 3.079, -1.02], [-6.076, 3.079, -1.02], [-3.038, 3.079, -1.02], [0.0, 5.69, -0.913], [-9.115, 5.69, -0.913], [-6.076, 5.69, -0.913], [-3.038, 5.69, -0.913], [-1.519, 4.504, 0.913], [-10.634, 4.504, 0.913], [-7.596, 4.504, 0.913], [-4.557, 4.504, 0.913], [-1.519, 1.308, 1.02], [-10.634, 1.308, 1.02], [-7.596, 1.308, 1.02], [-4.557, 1.308, 1.02], [0.0, 0.099, 1.087], [-9.115, 0.099, 1.087], [-6.076, 0.099, 1.087], [-3.038, 0.099, 1.087], [-1.519, 2.918, 1.897], [-10.634, 2.918, 1.897], [-7.596, 2.918, 1.897], [-4.557, 2.918, 1.897], [0.0, 2.961, 2.931], [-9.115, 2.961, 2.931], [-6.076, 2.961, 2.931], [-3.038, 2.961, 2.931], [0.0, 5.772, 3.02], [-9.115, 5.772, 3.02], [-6.076, 5.772, 3.02], [-3.038, 5.772, 3.02], [-10.634, 0.006, 4.054], [-7.596, 0.006, 4.054], [-4.557, 0.006, 4.054], [-1.519, 0.006, 4.054], [0.0, 2.826, 4.864], [-9.115, 2.826, 4.864], [-6.076, 2.826, 4.864], [-3.038, 2.826, 4.864], [-10.634, 1.616, 4.931], [-7.596, 1.616, 4.931], [-4.557, 1.616, 4.931], [-1.519, 1.616, 4.931], [-10.615, 4.231, 5.056], [-7.595, 4.236, 5.057], [-4.566, 4.238, 5.072], [-1.528, 4.228, 5.047], [0.003, 3.044, 6.869], [-9.096, 3.043, 6.887], [-3.029, 3.045, 6.893], [-6.103, 3.059, 6.904], [-0.004, 5.585, 6.975], [-3.031, 5.646, 7.022], [-9.105, 5.632, 7.045], [-6.093, 5.634, 7.055], [-1.543, 4.421, 7.036], [-7.599, 4.434, 7.041], [-10.626, 4.419, 7.041], [-4.546, 4.446, 7.059], [-12.07, 1.419, 7.764], [-9.18, 1.467, 7.864], [-6.01, 1.466, 7.86], [-3.082, 1.456, 7.908], [-1.446, 1.48, 8.831], [-10.656, 1.448, 8.881], [-4.567, 1.552, 8.908], [-7.608, 1.509, 8.947], [-1.552, 4.284, 9.046], [-10.619, 4.221, 9.046], [-7.636, 4.327, 9.063], [-4.532, 4.371, 9.067], [-0.001, 4.1, 10.002], [-6.07, 4.376, 10.01], [-9.155, 4.533, 10.08], [-3.046, 4.373, 10.124], [-1.153, 1.111, 10.609], [-2.803, 0.264, 10.919], [-12.03, 5.644, 11.078], [-7.598, 1.579, 10.942], [-6.315, 5.838, 11.115], [-0.476, 2.767, 11.227], [-6.064, 2.974, 11.253], [-9.169, 0.19, 11.236], [-8.975, 3.12, 11.336], [-3.167, 3.377, 11.713], [-10.673, 0.271, 12.496], [-3.439, 0.31, 12.694], [-4.88, 3.076, 12.996], [-5.997, 0.096, 13.047], [-1.357, 3.218, 13.078], [-9.209, 3.239, 13.373], [-1.091, 0.269, 13.467], [-7.141, 1.77, 14.431], [-11.152, 1.773, 14.43], [-11.183, 4.578, 14.45], [-7.1, 4.44, 14.593], [-3.087, 1.792, 14.601], [-3.152, 4.578, 14.618], [-5.139, 3.121, 15.815], [-9.177, 0.265, 15.786], [-1.055, 3.175, 15.835], [-9.165, 3.16, 15.955], [-5.184, 0.275, 15.955], [-1.046, 0.257, 16.006], [-3.125, 1.691, 17.258], [-7.166, 1.683, 17.214], [-11.191, 1.705, 17.214], [-3.132, 4.609, 17.268], [-7.166, 4.652, 17.251], [-11.186, 4.62, 17.221], [-5.152, 3.156, 18.564], [-9.184, 3.162, 18.626], [-1.073, 3.161, 18.556], [-5.135, 0.254, 18.603], [-9.187, 0.26, 18.536], [-1.081, 0.254, 18.637], [-3.11, 4.608, 19.94], [-7.161, 4.612, 19.953], [-11.203, 4.612, 19.934], [-3.109, 1.713, 19.942], [-7.16, 1.706, 19.946], [-11.204, 1.71, 19.939], [-5.14, 0.263, 21.33], [-9.186, 0.261, 21.26], [-1.077, 0.264, 21.311], [-5.14, 3.164, 21.246], [-9.176, 3.16, 21.31], [-1.08, 3.163, 21.28], [-3.11, 1.723, 22.628], [-7.156, 1.693, 22.666], [-11.211, 1.724, 22.651], [-3.11, 4.608, 22.616], [-7.158, 4.627, 22.67], [-11.208, 4.586, 22.634]]}, "structure_relaxed_in_r2scan": {"lattice_angstrom": [[0.0, 5.808, 0.0], [-12.153, 0.0, 0.0], [-1.283, -0.969, 39.951]], "species": ["Hf", "Hf", "Rh", "Hf", "Rh", "Rh", "Rh", "Rh", "Rh", "Rh", "Rh", "Rh", "Rh", "Hf", "Rh", "Hf", "Hf", "Ga", "Ga", "Ga", "O", "O", "O", "O", "O", "O", "O", "Hf", "O", "Ga", "Ga", "Ga", "Ga", "Ga", "O", "O", "O", "O", "O", "O", "O", "O", "Ga", "Ga", "Ga", "Ga", "Ga", "Ga", "Ga", "Ga", "O", "O", "O", "O", "O", "O", "O", "O", "O", "O", "O", "O", "O", "O", "O", "O", "Ga", "Ga", "Ga", "Ga", "Ga", "Ga", "Ga", "Ga", "O", "O", "O", "O", "O", "O", "O", "O", "Ga", "Ga", "Ga", "Ga", "Ga", "Ga", "Ga", "Ga", "O", "O", "O", "O", "O", "O", "O", "O", "O", "O", "O", "O", "O", "O", "O", "O", "Ga", "Ga", "Ga", "Ga", "Ga", "Ga", "Ga", "Ga", "O", "O", "O", "O", "O", "O", "O", "O", "Ga", "Ga", "Ga", "Ga", "Ga", "Ga", "Ga", "Ga", "O", "O", "O", "O", "O", "O", "O", "O", "O", "O", "O", "O", "O", "O", "O", "O", "Ga", "Ga", "Ga", "Ga", "Ga", "Ga", "Ga", "Ga", "O", "O", "O", "O", "O", "O", "O", "O", "Ga", "Ga", "Ga", "Ga", "Ga", "O", "O", "Hf", "O", "O", "O", "O", "O", "O", "Ga", "Ga", "Hf", "Ga", "Hf", "Hf", "Rh", "Rh", "Rh", "Rh", "Rh", "Rh", "Rh", "Rh", "Hf", "Rh", "Rh", "Hf", "Hf", "Rh", "Rh", "Rh", "Rh", "Rh", "Rh", "Hf", "Hf", "Hf", "Rh", "Rh", "Rh", "Rh", "Rh", "Rh", "Rh", "Rh", "Rh", "Hf", "Hf", "Hf", "Rh", "Rh", "Rh", "Rh", "Rh", "Rh", "Rh", "Rh", "Rh"], "cartesian_positions_angstrom": [[-3.888, 4.113, -16.062], [-11.944, 4.123, -16.009], [-7.868, 1.224, -16.063], [-7.844, 4.123, -16.02], [-11.968, 1.244, -15.935], [-3.876, 1.215, -16.019], [-1.805, 5.695, -14.663], [-1.818, 2.526, -14.626], [-9.931, 5.803, -14.701], [-9.922, 2.59, -14.63], [-5.888, 2.622, -14.499], [-5.876, 5.599, -14.501], [-3.74, 4.124, -13.541], [-7.813, 1.164, -13.374], [-8.131, 4.131, -13.461], [-3.868, 1.228, -13.338], [-11.968, 1.304, -13.026], [-10.735, 4.287, -13.055], [-1.328, 4.114, -12.864], [-5.938, 4.088, -12.385], [-1.001, 0.771, -11.565], [-7.777, 1.332, -11.328], [-10.559, 1.507, -11.35], [-4.016, 1.48, -11.268], [-10.491, 4.404, -11.118], [-7.504, 4.247, -11.034], [-1.72, 3.994, -10.995], [-9.114, 2.929, -10.888], [-4.64, 4.403, -10.962], [-3.32, 3.121, -10.665], [-1.426, -0.199, -10.079], [-10.652, 0.14, -10.088], [-7.552, 5.803, -10.031], [-4.484, 0.172, -9.992], [0.045, -0.02, -9.004], [-2.934, 0.046, -9.033], [-9.109, 0.109, -9.048], [-6.036, 0.196, -9.031], [-9.104, 2.914, -8.888], [-12.123, 2.83, -8.877], [-3.084, 2.861, -8.847], [-6.06, 2.928, -8.85], [-1.467, 2.896, -7.901], [-10.687, 2.94, -7.826], [-7.529, 2.95, -7.839], [-4.617, 2.956, -7.792], [0.012, 5.729, -7.051], [-9.112, 5.779, -7.051], [-2.994, -0.056, -7.039], [-6.06, -0.019, -7.052], [-7.591, 4.596, -7.024], [-10.596, 4.551, -6.958], [-1.51, 4.518, -6.999], [-4.536, 4.595, -6.978], [-1.52, 1.32, -6.869], [-10.606, 1.332, -6.866], [-7.606, 1.356, -6.867], [-4.537, 1.341, -6.854], [-3.026, 0.159, -5.028], [0.006, 0.155, -5.044], [-9.104, 0.162, -5.029], [-6.079, 0.162, -5.039], [-3.038, 2.77, -4.931], [0.0, 2.77, -4.931], [-9.115, 2.77, -4.931], [-6.076, 2.77, -4.931], [-1.519, 1.561, -4.864], [-10.634, 1.561, -4.864], [-7.596, 1.561, -4.864], [-4.557, 1.561, -4.864], [-3.038, 4.38, -4.054], [0.0, 4.38, -4.054], [-9.115, 4.38, -4.054], [-6.076, 4.38, -4.054], [-1.519, 4.423, -3.02], [-10.634, 4.423, -3.02], [-7.596, 4.423, -3.02], [-4.557, 4.423, -3.02], [-1.519, 1.426, -2.931], [-10.634, 1.426, -2.931], [-7.596, 1.426, -2.931], [-4.557, 1.426, -2.931], [0.0, 1.469, -1.897], [-9.115, 1.469, -1.897], [-6.076, 1.469, -1.897], [-3.038, 1.469, -1.897], [-1.519, 4.288, -1.087], [-10.634, 4.288, -1.087], [-7.596, 4.288, -1.087], [-4.557, 4.288, -1.087], [0.0, 3.079, -1.02], [-9.115, 3.079, -1.02], [-6.076, 3.079, -1.02], [-3.038, 3.079, -1.02], [0.0, 5.69, -0.913], [-9.115, 5.69, -0.913], [-6.076, 5.69, -0.913], [-3.038, 5.69, -0.913], [-1.519, 4.504, 0.913], [-10.634, 4.504, 0.913], [-7.596, 4.504, 0.913], [-4.557, 4.504, 0.913], [-1.519, 1.308, 1.02], [-10.634, 1.308, 1.02], [-7.596, 1.308, 1.02], [-4.557, 1.308, 1.02], [0.0, 0.099, 1.087], [-9.115, 0.099, 1.087], [-6.076, 0.099, 1.087], [-3.038, 0.099, 1.087], [-1.519, 2.918, 1.897], [-10.634, 2.918, 1.897], [-7.596, 2.918, 1.897], [-4.557, 2.918, 1.897], [0.0, 2.961, 2.931], [-9.115, 2.961, 2.931], [-6.076, 2.961, 2.931], [-3.038, 2.961, 2.931], [0.0, 5.772, 3.02], [-9.115, 5.772, 3.02], [-6.076, 5.772, 3.02], [-3.038, 5.772, 3.02], [-10.634, 0.006, 4.054], [-7.596, 0.006, 4.054], [-4.557, 0.006, 4.054], [-1.519, 0.006, 4.054], [0.0, 2.826, 4.864], [-9.115, 2.826, 4.864], [-6.076, 2.826, 4.864], [-3.038, 2.826, 4.864], [-10.634, 1.616, 4.931], [-7.596, 1.616, 4.931], [-4.557, 1.616, 4.931], [-1.519, 1.616, 4.931], [-10.617, 4.225, 5.035], [-7.597, 4.228, 5.033], [-4.568, 4.23, 5.046], [-1.526, 4.222, 5.024], [0.002, 3.042, 6.85], [-9.094, 3.043, 6.871], [-3.032, 3.045, 6.868], [-6.107, 3.057, 6.883], [-0.002, 5.592, 6.953], [-3.036, 5.649, 6.979], [-9.105, 5.635, 7.015], [-6.099, 5.64, 7.013], [-1.543, 4.426, 7.036], [-7.6, 4.434, 7.044], [-10.627, 4.42, 7.047], [-4.551, 4.448, 7.056], [-12.072, 1.42, 7.771], [-9.164, 1.462, 7.868], [-6.022, 1.46, 7.861], [-3.078, 1.452, 7.891], [-1.454, 1.468, 8.812], [-10.648, 1.454, 8.863], [-4.565, 1.54, 8.878], [-7.601, 1.512, 8.949], [-1.569, 4.286, 9.008], [-10.626, 4.225, 9.029], [-7.636, 4.34, 9.043], [-4.548, 4.359, 9.028], [-0.022, 4.146, 9.987], [-6.072, 4.344, 10.006], [-9.157, 4.503, 10.076], [-3.062, 4.39, 10.097], [-1.202, 1.139, 10.617], [-2.855, 0.282, 10.87], [-12.051, 5.689, 11.027], [-7.589, 1.536, 10.962], [-6.264, 5.818, 11.104], [-0.53, 2.806, 11.182], [-6.05, 2.938, 11.224], [-9.16, 0.164, 11.224], [-8.959, 3.089, 11.312], [-3.2, 3.407, 11.679], [-10.682, 0.254, 12.51], [-3.377, 0.329, 12.689], [-4.87, 3.062, 12.973], [-6.014, 0.057, 13.036], [-1.32, 3.226, 13.064], [-9.214, 3.234, 13.337], [-1.04, 0.278, 13.41], [-7.156, 1.736, 14.354], [-11.176, 1.794, 14.403], [-11.208, 4.542, 14.424], [-7.113, 4.394, 14.544], [-3.041, 1.811, 14.564], [-3.12, 4.587, 14.572], [-5.117, 3.1, 15.799], [-9.17, 0.246, 15.727], [-1.054, 3.165, 15.858], [-9.174, 3.142, 15.936], [-5.16, 0.268, 15.918], [-1.04, 0.243, 15.946], [-3.109, 1.674, 17.245], [-7.16, 1.675, 17.18], [-11.185, 1.68, 17.181], [-3.112, 4.597, 17.238], [-7.161, 4.65, 17.199], [-11.178, 4.622, 17.197], [-5.143, 3.148, 18.527], [-9.175, 3.146, 18.59], [-1.056, 3.152, 18.543], [-5.136, 0.245, 18.567], [-9.156, 0.251, 18.507], [-1.074, 0.241, 18.587], [-3.1, 4.607, 19.923], [-7.158, 4.585, 19.903], [-11.199, 4.611, 19.904], [-3.098, 1.698, 19.926], [-7.149, 1.702, 19.896], [-11.209, 1.69, 19.902], [-5.127, 0.248, 21.254], [-9.186, 0.251, 21.208], [-1.067, 0.246, 21.28], [-5.115, 3.157, 21.229], [-9.199, 3.15, 21.258], [-1.07, 3.151, 21.258], [-3.085, 1.727, 22.608], [-7.155, 1.686, 22.599], [-11.216, 1.71, 22.613], [-3.093, 4.593, 22.614], [-7.158, 4.625, 22.603], [-11.205, 4.573, 22.602]]}}, {"contact_face": "(111)", "contact_strains_percent": [4.9, -5.0], "area_angstrom2": 52.9, "formula": "Ga44Hf14O66Rh31", "electron_barrier_eV": 0.36, "hole_barrier_eV": 3.82, "interface_energy_J_per_m2": 0.65, "rough_electron_barriers_at_the_semiconductors_upper_and_lower_faces_from_the_field_in_its_middle_eV": [0.7, 0.03], "k_mesh": [6, 4, 1], "largest_force_eV_per_angstrom": 0.084, "relaxation_settled": true, "thickest_mixed_layer_angstrom": 2.0, "contact_atoms": 45, "contact_atoms_over_3.6_angstrom_from_the_semiconductors": 25, "structure_from_the_learned_potential": {"lattice_angstrom": [[0.0, 5.808, 0.0], [-9.115, 0.0, 0.0], [0.916, 0.731, 36.202]], "species": ["Hf", "Rh", "Rh", "Rh", "Hf", "Rh", "Rh", "Rh", "Hf", "Rh", "Rh", "Rh", "Rh", "Rh", "Rh", "Hf", "Ga", "Ga", "Hf", "Hf", "O", "O", "O", "O", "O", "O", "Ga", "Ga", "Ga", "Ga", "O", "O", "O", "O", "O", "O", "Ga", "Ga", "Ga", "O", "Ga", "Ga", "Ga", "O", "O", "O", "O", "O", "O", "O", "O", "O", "O", "O", "Ga", "Ga", "Ga", "Ga", "Ga", "Ga", "O", "O", "O", "O", "O", "O", "Ga", "Ga", "Ga", "Ga", "Ga", "Ga", "O", "O", "O", "O", "O", "O", "O", "O", "O", "O", "O", "O", "Ga", "Ga", "Ga", "Ga", "Ga", "Ga", "O", "O", "O", "O", "O", "O", "Ga", "Ga", "Ga", "Ga", "Ga", "Ga", "O", "O", "O", "O", "O", "O", "O", "O", "O", "O", "O", "O", "Ga", "Ga", "Ga", "Ga", "Ga", "Ga", "O", "O", "O", "O", "O", "O", "Hf", "Ga", "Hf", "Rh", "Ga", "Rh", "Rh", "Rh", "Rh", "Rh", "Rh", "Hf", "Hf", "Hf", "Hf", "Rh", "Rh", "Rh", "Rh", "Rh", "Rh", "Hf", "Hf", "Rh", "Rh", "Rh", "Rh", "Rh", "Rh"], "cartesian_positions_angstrom": [[-5.291, 1.919, -16.861], [-7.589, 0.472, -16.863], [-7.578, 3.36, -16.871], [-0.733, 1.93, -16.913], [-0.747, 4.808, -16.845], [-5.302, 4.818, -16.874], [-3.025, 3.392, -16.887], [-3.028, 0.448, -16.891], [-8.277, 1.915, -14.707], [-3.635, 1.925, -14.646], [-5.996, 0.41, -14.612], [-6.014, 3.405, -14.569], [-8.247, 4.811, -14.595], [-1.478, 3.291, -14.579], [-1.45, 0.522, -14.659], [-3.709, 4.821, -14.672], [-0.804, 4.832, -12.874], [-5.243, 1.874, -12.871], [-6.638, 4.928, -12.392], [-2.976, 3.068, -11.258], [-4.685, 4.581, -11.365], [-4.472, 1.672, -11.106], [-1.636, 4.628, -11.168], [-7.548, 0.61, -11.267], [-7.721, 3.722, -11.056], [-1.296, 1.784, -10.98], [-8.504, 2.07, -10.626], [-4.618, 0.128, -10.083], [-1.509, 0.197, -9.981], [-7.537, 4.825, -9.499], [-3.08, 0.16, -9.056], [-6.088, 0.074, -8.986], [0.062, 0.072, -9.037], [-3.045, 3.032, -9.135], [-6.214, 3.058, -8.894], [-8.976, 2.863, -8.908], [-4.591, 2.97, -8.024], [-1.529, 2.949, -8.01], [-7.543, 2.821, -7.669], [-7.62, 4.586, -7.175], [-3.051, -0.025, -7.086], [-6.002, -0.055, -7.042], [-0.051, 5.775, -7.047], [-1.535, 4.545, -7.125], [-4.508, 4.531, -7.04], [-1.538, 1.38, -6.994], [-4.55, 1.395, -6.97], [-7.592, 1.258, -6.818], [-3.026, 0.154, -5.113], [-0.031, 0.137, -5.091], [-6.049, 0.135, -5.087], [-3.038, 2.77, -4.931], [0.0, 2.77, -4.931], [-6.076, 2.77, -4.931], [-1.519, 1.561, -4.864], [-7.596, 1.561, -4.864], [-4.557, 1.561, -4.864], [-3.038, 4.38, -4.054], [0.0, 4.38, -4.054], [-6.076, 4.38, -4.054], [-1.519, 4.423, -3.02], [-7.596, 4.423, -3.02], [-4.557, 4.423, -3.02], [-1.519, 1.426, -2.931], [-7.596, 1.426, -2.931], [-4.557, 1.426, -2.931], [0.0, 1.469, -1.897], [-6.076, 1.469, -1.897], [-3.038, 1.469, -1.897], [-1.519, 4.288, -1.087], [-7.596, 4.288, -1.087], [-4.557, 4.288, -1.087], [0.0, 3.079, -1.02], [-6.076, 3.079, -1.02], [-3.038, 3.079, -1.02], [0.0, 5.69, -0.913], [-6.076, 5.69, -0.913], [-3.038, 5.69, -0.913], [-1.519, 4.504, 0.913], [-7.596, 4.504, 0.913], [-4.557, 4.504, 0.913], [-1.519, 1.308, 1.02], [-7.596, 1.308, 1.02], [-4.557, 1.308, 1.02], [0.0, 0.099, 1.087], [-6.076, 0.099, 1.087], [-3.038, 0.099, 1.087], [-1.519, 2.918, 1.897], [-7.596, 2.918, 1.897], [-4.557, 2.918, 1.897], [0.0, 2.961, 2.931], [-6.076, 2.961, 2.931], [-3.038, 2.961, 2.931], [0.0, 5.772, 3.02], [-6.076, 5.772, 3.02], [-3.038, 5.772, 3.02], [-7.596, 0.006, 4.054], [-4.557, 0.006, 4.054], [-1.519, 0.006, 4.054], [0.0, 2.826, 4.864], [-6.076, 2.826, 4.864], [-3.038, 2.826, 4.864], [-7.596, 1.616, 4.931], [-4.557, 1.616, 4.931], [-1.519, 1.616, 4.931], [-7.619, 4.227, 5.064], [-4.563, 4.244, 5.094], [-1.485, 4.236, 5.1], [-6.107, 3.073, 6.834], [-3.015, 3.054, 6.845], [-9.076, 2.941, 6.949], [-6.122, 5.599, 7.046], [-3.035, 5.614, 6.993], [-0.006, 5.505, 7.105], [-7.622, 4.328, 7.086], [-4.556, 4.425, 7.128], [-1.555, 4.369, 7.162], [-6.06, 1.48, 7.686], [-2.996, 1.444, 7.738], [-9.002, 1.332, 7.849], [-4.556, 1.8, 8.621], [-1.447, 1.388, 8.81], [-7.454, 1.256, 8.972], [-7.503, 4.049, 9.088], [-4.666, 4.625, 9.146], [-1.839, 4.171, 9.155], [-6.307, 5.297, 10.096], [-3.152, 5.034, 10.384], [-1.709, 2.601, 10.429], [-4.183, 1.422, 10.586], [-7.596, 2.664, 10.539], [-6.81, 1.158, 12.389], [-0.056, 2.616, 12.448], [-6.875, 4.147, 12.456], [-2.307, 4.111, 12.566], [-4.598, 5.545, 12.577], [-2.367, 1.148, 12.585], [-0.028, 5.59, 12.599], [-4.599, 2.77, 12.694], [-3.002, 5.535, 14.846], [-7.554, 2.614, 14.762], [-2.981, 2.648, 14.838], [-7.554, 5.569, 14.764], [-5.279, 1.2, 14.82], [-0.687, 4.099, 14.768], [-5.306, 4.113, 14.864], [-0.717, 1.181, 14.78], [-1.404, 2.661, 17.046], [-5.973, 5.571, 17.074], [-1.4, 5.544, 17.066], [-5.973, 2.634, 17.073], [-3.696, 4.091, 17.086], [-8.25, 1.194, 17.048], [-3.687, 1.198, 17.081], [-8.228, 4.102, 17.036]]}, "structure_relaxed_in_r2scan": {"lattice_angstrom": [[0.0, 5.808, 0.0], [-9.115, 0.0, 0.0], [0.889, 0.831, 36.276]], "species": ["Hf", "Rh", "Rh", "Rh", "Hf", "Rh", "Rh", "Rh", "Hf", "Rh", "Rh", "Rh", "Rh", "Rh", "Rh", "Hf", "Ga", "Ga", "Hf", "Hf", "O", "O", "O", "O", "O", "O", "Ga", "Ga", "Ga", "Ga", "O", "O", "O", "O", "O", "O", "Ga", "Ga", "Ga", "O", "Ga", "Ga", "Ga", "O", "O", "O", "O", "O", "O", "O", "O", "O", "O", "O", "Ga", "Ga", "Ga", "Ga", "Ga", "Ga", "O", "O", "O", "O", "O", "O", "Ga", "Ga", "Ga", "Ga", "Ga", "Ga", "O", "O", "O", "O", "O", "O", "O", "O", "O", "O", "O", "O", "Ga", "Ga", "Ga", "Ga", "Ga", "Ga", "O", "O", "O", "O", "O", "O", "Ga", "Ga", "Ga", "Ga", "Ga", "Ga", "O", "O", "O", "O", "O", "O", "O", "O", "O", "O", "O", "O", "Ga", "Ga", "Ga", "Ga", "Ga", "Ga", "O", "O", "O", "O", "O", "O", "Hf", "Ga", "Hf", "Rh", "Ga", "Rh", "Rh", "Rh", "Rh", "Rh", "Rh", "Hf", "Hf", "Hf", "Hf", "Rh", "Rh", "Rh", "Rh", "Rh", "Rh", "Hf", "Hf", "Rh", "Rh", "Rh", "Rh", "Rh", "Rh"], "cartesian_positions_angstrom": [[-5.237, 1.796, -16.955], [-7.524, 0.334, -16.927], [-7.503, 3.282, -16.934], [-0.633, 1.835, -17.079], [-0.684, 4.701, -16.92], [-5.213, 4.7, -17.009], [-2.96, 3.258, -17.004], [-2.957, 0.362, -17.014], [-8.161, 1.799, -14.781], [-3.598, 1.798, -14.802], [-5.921, 0.239, -14.675], [-5.903, 3.271, -14.592], [-8.218, 4.682, -14.627], [-1.405, 3.141, -14.711], [-1.374, 0.488, -14.787], [-3.582, 4.721, -14.838], [-0.91, 4.777, -13.017], [-5.208, 1.655, -12.931], [-6.42, 4.601, -12.566], [-3.085, 3.179, -11.054], [-4.671, 4.548, -11.242], [-4.37, 1.613, -11.169], [-1.656, 4.687, -11.2], [-7.701, 1.096, -11.179], [-7.774, 4.095, -11.05], [-1.391, 1.926, -10.914], [-8.699, 2.524, -10.674], [-4.645, 0.182, -10.035], [-1.561, 0.292, -10.034], [-7.683, 5.588, -9.915], [-3.097, 0.168, -9.022], [-6.118, -0.012, -8.974], [-0.093, 0.032, -8.945], [-3.044, 3.05, -8.997], [-6.071, 2.854, -8.857], [-9.034, 2.893, -8.845], [-4.585, 2.96, -7.878], [-1.505, 2.965, -7.892], [-7.502, 2.915, -7.783], [-7.612, 4.551, -6.946], [-3.054, -0.027, -7.05], [-6.076, -0.064, -7.027], [-0.021, 5.747, -7.014], [-1.551, 4.55, -6.987], [-4.537, 4.559, -6.967], [-1.543, 1.375, -6.908], [-4.535, 1.359, -6.88], [-7.608, 1.313, -6.836], [-3.027, 0.165, -5.04], [-0.028, 0.16, -5.037], [-6.065, 0.16, -5.034], [-3.038, 2.77, -4.931], [0.0, 2.77, -4.931], [-6.076, 2.77, -4.931], [-1.519, 1.561, -4.864], [-7.596, 1.561, -4.864], [-4.557, 1.561, -4.864], [-3.038, 4.38, -4.054], [0.0, 4.38, -4.054], [-6.076, 4.38, -4.054], [-1.519, 4.423, -3.02], [-7.596, 4.423, -3.02], [-4.557, 4.423, -3.02], [-1.519, 1.426, -2.931], [-7.596, 1.426, -2.931], [-4.557, 1.426, -2.931], [0.0, 1.469, -1.897], [-6.076, 1.469, -1.897], [-3.038, 1.469, -1.897], [-1.519, 4.288, -1.087], [-7.596, 4.288, -1.087], [-4.557, 4.288, -1.087], [0.0, 3.079, -1.02], [-6.076, 3.079, -1.02], [-3.038, 3.079, -1.02], [0.0, 5.69, -0.913], [-6.076, 5.69, -0.913], [-3.038, 5.69, -0.913], [-1.519, 4.504, 0.913], [-7.596, 4.504, 0.913], [-4.557, 4.504, 0.913], [-1.519, 1.308, 1.02], [-7.596, 1.308, 1.02], [-4.557, 1.308, 1.02], [0.0, 0.099, 1.087], [-6.076, 0.099, 1.087], [-3.038, 0.099, 1.087], [-1.519, 2.918, 1.897], [-7.596, 2.918, 1.897], [-4.557, 2.918, 1.897], [0.0, 2.961, 2.931], [-6.076, 2.961, 2.931], [-3.038, 2.961, 2.931], [0.0, 5.772, 3.02], [-6.076, 5.772, 3.02], [-3.038, 5.772, 3.02], [-7.596, 0.006, 4.054], [-4.557, 0.006, 4.054], [-1.519, 0.006, 4.054], [0.0, 2.826, 4.864], [-6.076, 2.826, 4.864], [-3.038, 2.826, 4.864], [-7.596, 1.616, 4.931], [-4.557, 1.616, 4.931], [-1.519, 1.616, 4.931], [-7.625, 4.218, 5.031], [-4.562, 4.227, 5.041], [-1.489, 4.22, 5.05], [-6.104, 3.07, 6.808], [-3.017, 3.056, 6.831], [-9.082, 2.944, 6.915], [-6.123, 5.604, 6.949], [-3.03, 5.61, 6.937], [-0.006, 5.523, 7.053], [-7.621, 4.336, 7.097], [-4.558, 4.432, 7.141], [-1.552, 4.374, 7.182], [-6.071, 1.464, 7.656], [-2.999, 1.43, 7.716], [-9.006, 1.334, 7.849], [-4.563, 1.747, 8.581], [-1.462, 1.413, 8.783], [-7.45, 1.259, 8.939], [-7.507, 4.093, 9.045], [-4.67, 4.617, 9.099], [-1.833, 4.195, 9.126], [-6.296, 5.3, 10.089], [-3.15, 5.074, 10.393], [-1.685, 2.629, 10.417], [-4.218, 1.428, 10.565], [-7.634, 2.695, 10.517], [-6.793, 1.167, 12.336], [-0.045, 2.584, 12.418], [-6.855, 4.133, 12.408], [-2.301, 4.115, 12.529], [-4.601, 5.562, 12.602], [-2.342, 1.122, 12.538], [-0.029, 5.56, 12.584], [-4.591, 2.76, 12.681], [-2.976, 5.52, 14.818], [-7.534, 2.599, 14.748], [-2.956, 2.636, 14.817], [-7.515, 5.562, 14.748], [-5.248, 1.21, 14.814], [-0.658, 4.074, 14.738], [-5.278, 4.095, 14.851], [-0.689, 1.179, 14.753], [-1.355, 2.651, 16.997], [-5.928, 5.558, 17.059], [-1.385, 5.546, 17.05], [-5.968, 2.628, 17.083], [-3.658, 4.059, 17.057], [-8.221, 1.161, 17.025], [-3.66, 1.213, 17.048], [-8.197, 4.131, 17.008]]}}, {"contact_face": "(100)", "contact_strains_percent": [-1.9, -6.2], "area_angstrom2": 70.6, "formula": "Ga65Hf21O102Rh46", "electron_barrier_eV": 0.42, "hole_barrier_eV": 3.77, "interface_energy_J_per_m2": -0.26, "rough_electron_barriers_at_the_semiconductors_upper_and_lower_faces_from_the_field_in_its_middle_eV": [0.13, 0.7], "k_mesh": [4, 4, 1], "largest_force_eV_per_angstrom": 0.094, "relaxation_settled": true, "thickest_mixed_layer_angstrom": 2.1, "contact_atoms": 67, "contact_atoms_over_3.6_angstrom_from_the_semiconductors": 38, "structure_from_the_learned_potential": {"lattice_angstrom": [[6.077, 5.808, 0.0], [-6.077, 5.808, 0.0], [3.218, -1.427, 39.731]], "species": ["Rh", "Rh", "Rh", "Rh", "Rh", "Rh", "Rh", "Rh", "Rh", "Rh", "Ga", "Ga", "Ga", "Rh", "Hf", "Hf", "Hf", "Hf", "Hf", "O", "O", "O", "O", "O", "O", "O", "O", "O", "O", "O", "O", "O", "O", "Ga", "O", "Ga", "Ga", "Ga", "Ga", "Ga", "Ga", "Ga", "O", "O", "O", "O", "O", "O", "O", "O", "Ga", "Ga", "Ga", "Ga", "Ga", "Ga", "Ga", "Ga", "O", "O", "O", "O", "O", "O", "O", "O", "O", "O", "O", "O", "O", "O", "O", "O", "Ga", "Ga", "Ga", "Ga", "Ga", "Ga", "Ga", "Ga", "O", "O", "O", "O", "O", "O", "O", "O", "Ga", "Ga", "Ga", "Ga", "Ga", "Ga", "Ga", "Ga", "O", "O", "O", "O", "O", "O", "O", "O", "O", "O", "O", "O", "O", "O", "O", "O", "Ga", "Ga", "Ga", "Ga", "Ga", "Ga", "Ga", "Ga", "O", "O", "O", "O", "O", "O", "O", "O", "Ga", "Ga", "Ga", "Ga", "Ga", "Ga", "Ga", "Ga", "O", "O", "O", "O", "O", "O", "O", "O", "O", "O", "O", "O", "O", "O", "O", "Ga", "O", "Ga", "Ga", "Ga", "Ga", "Ga", "Ga", "Ga", "O", "O", "O", "O", "O", "O", "O", "O", "Ga", "Ga", "Ga", "Ga", "O", "Ga", "Hf", "O", "O", "O", "O", "O", "Ga", "O", "Hf", "Rh", "Hf", "Hf", "Rh", "Hf", "Rh", "Hf", "Rh", "Rh", "Rh", "Rh", "Rh", "Rh", "Rh", "Rh", "Rh", "Rh", "Rh", "Rh", "Hf", "Hf", "Hf", "Hf", "Hf", "Rh", "Rh", "Rh", "Rh", "Rh", "Rh", "Rh", "Rh", "Rh", "Rh", "Rh", "Rh", "Rh", "Rh", "Rh", "Hf", "Hf", "Hf", "Hf", "Hf", "Rh", "Rh", "Rh", "Rh", "Rh"], "cartesian_positions_angstrom": [[-1.512, 5.745, -16.449], [-3.818, 4.401, -16.406], [0.631, 7.196, -16.252], [-0.436, 3.307, -16.186], [4.278, 5.413, -16.206], [1.922, 4.484, -16.138], [3.397, 7.934, -16.181], [0.438, 0.825, -16.004], [-2.155, 8.404, -15.927], [0.036, 9.633, -15.706], [-3.431, 6.435, -15.253], [2.339, 6.402, -14.669], [0.088, 5.301, -14.618], [-2.137, 4.222, -14.354], [1.468, 2.806, -14.255], [4.411, 4.381, -13.534], [-1.451, 1.67, -13.324], [1.429, 10.18, -13.265], [-1.545, 7.106, -13.202], [-3.147, 5.852, -13.148], [5.908, 5.713, -13.069], [3.232, 5.949, -13.042], [-0.164, 8.754, -12.88], [-3.06, 2.958, -12.875], [-2.95, 8.664, -12.868], [0.131, 2.794, -12.791], [-1.378, 7.189, -11.153], [1.475, 10.139, -11.105], [-1.508, 1.574, -11.108], [-1.573, 9.985, -11.041], [1.527, 7.524, -10.913], [1.481, 4.321, -10.922], [-1.517, 4.16, -10.904], [-3.021, 2.917, -10.824], [1.556, 1.702, -10.888], [-0.006, 8.682, -10.812], [0.045, 2.995, -10.813], [2.897, 3.062, -10.789], [4.561, 5.805, -10.076], [-4.555, 5.906, -10.027], [1.526, 5.916, -10.008], [-1.503, 5.72, -9.956], [-0.014, 0.014, -9.036], [3.074, 5.874, -9.018], [-3.043, 5.848, -9.0], [0.009, 5.91, -8.966], [-0.026, 8.739, -8.919], [-3.044, 2.916, -8.907], [-3.01, 8.707, -8.898], [-0.01, 2.883, -8.887], [1.523, 2.927, -7.857], [1.509, 8.735, -7.861], [-1.527, 2.927, -7.843], [-1.517, 8.742, -7.819], [-0.002, 11.561, -7.048], [3.045, 5.753, -7.046], [-3.045, 5.745, -7.034], [0.007, 5.746, -7.027], [1.532, 4.542, -7.007], [-4.567, 4.539, -7.006], [-1.521, 4.547, -7.002], [4.562, 4.547, -6.977], [-4.556, 7.145, -6.902], [1.522, 7.154, -6.898], [4.557, 7.148, -6.89], [-1.522, 7.151, -6.88], [-3.041, 5.959, -5.062], [0.004, 0.155, -5.063], [0.004, 5.96, -5.062], [3.035, 5.962, -5.063], [-3.038, 8.578, -4.931], [0.0, 2.77, -4.931], [0.0, 8.578, -4.931], [3.038, 8.578, -4.931], [-1.519, 7.369, -4.864], [1.519, 1.561, -4.864], [1.519, 7.369, -4.864], [-1.519, 1.561, -4.864], [-3.038, 4.38, -4.054], [0.0, 10.188, -4.054], [0.0, 4.38, -4.054], [3.038, 4.38, -4.054], [-1.519, 4.423, -3.02], [-4.557, 4.423, -3.02], [1.519, 4.423, -3.02], [4.557, 4.423, -3.02], [-1.519, 7.234, -2.931], [-4.557, 7.234, -2.931], [1.519, 7.234, -2.931], [4.557, 7.234, -2.931], [0.0, 7.276, -1.897], [-3.038, 7.276, -1.897], [3.038, 7.276, -1.897], [0.0, 1.469, -1.897], [-1.519, 4.288, -1.087], [1.519, 10.096, -1.087], [1.519, 4.288, -1.087], [-1.519, 10.096, -1.087], [0.0, 3.079, -1.02], [-3.038, 3.079, -1.02], [3.038, 3.079, -1.02], [0.0, 8.886, -1.02], [0.0, 5.69, -0.913], [-3.038, 5.69, -0.913], [3.038, 5.69, -0.913], [0.0, 11.498, -0.913], [-1.519, 4.504, 0.913], [-4.557, 4.504, 0.913], [1.519, 4.504, 0.913], [4.557, 4.504, 0.913], [-1.519, 7.116, 1.02], [-4.557, 7.116, 1.02], [1.519, 7.116, 1.02], [4.557, 7.116, 1.02], [0.0, 5.907, 1.087], [-3.038, 5.907, 1.087], [3.038, 5.907, 1.087], [0.0, 0.099, 1.087], [-1.519, 2.918, 1.897], [1.519, 8.726, 1.897], [1.519, 2.918, 1.897], [-1.519, 8.726, 1.897], [0.0, 2.961, 2.931], [-3.038, 2.961, 2.931], [3.038, 2.961, 2.931], [0.0, 8.769, 2.931], [0.0, 5.772, 3.02], [-3.038, 5.772, 3.02], [3.038, 5.772, 3.02], [0.0, 11.58, 3.02], [1.519, 5.814, 4.054], [-1.519, 5.814, 4.054], [4.557, 5.814, 4.054], [-4.557, 5.814, 4.054], [0.0, 2.826, 4.864], [3.038, 8.634, 4.864], [-3.038, 8.634, 4.864], [0.0, 8.634, 4.864], [1.519, 1.616, 4.931], [-1.519, 1.616, 4.931], [-1.519, 7.424, 4.931], [1.519, 7.424, 4.931], [1.513, 4.24, 5.088], [-1.513, 4.237, 5.061], [-1.513, 10.041, 5.074], [1.515, 10.045, 5.077], [-3.046, 3.052, 6.889], [3.07, 3.045, 6.901], [-0.017, 3.057, 6.928], [-0.014, 8.837, 6.932], [-3.036, 5.706, 6.996], [-0.018, 11.465, 7.006], [3.063, 5.677, 7.007], [-1.54, 4.476, 6.988], [-0.0, 5.665, 7.092], [-4.559, 4.471, 7.025], [1.55, 4.467, 7.037], [4.557, 4.435, 7.059], [-0.056, 1.454, 7.856], [3.05, 7.29, 7.87], [-2.982, 7.3, 7.896], [-0.025, 7.288, 7.942], [1.512, 1.492, 8.876], [-1.602, 4.374, 8.916], [1.626, 4.318, 8.976], [1.513, 10.134, 8.958], [1.536, 7.276, 8.961], [4.528, 7.284, 9.007], [-1.518, 10.085, 9.031], [-1.517, 7.268, 9.118], [-0.009, 4.344, 9.745], [-3.069, 4.405, 9.988], [0.02, 10.081, 10.011], [3.095, 4.763, 10.115], [-0.082, 2.873, 10.886], [1.608, 6.948, 10.846], [1.58, 1.688, 10.916], [6.06, 5.872, 10.968], [0.006, 5.707, 10.981], [0.308, 8.532, 11.048], [-2.901, 2.991, 11.11], [3.032, 3.113, 11.076], [-1.302, 7.252, 11.094], [-3.322, 5.832, 11.13], [4.488, 7.241, 11.239], [2.599, 6.258, 13.059], [-0.07, 4.935, 13.14], [3.321, 3.607, 13.169], [-0.393, 11.168, 13.185], [0.841, 8.532, 13.211], [-2.467, 3.267, 13.262], [-3.644, 5.735, 13.304], [0.829, 2.226, 13.402], [-1.419, 7.157, 13.502], [1.616, 4.241, 15.134], [0.48, 6.594, 15.212], [-0.808, 9.0, 15.224], [-3.301, 7.676, 15.262], [-1.96, 5.294, 15.255], [4.028, 5.438, 15.271], [1.642, 10.011, 15.309], [-0.805, 3.015, 15.339], [2.847, 7.713, 15.335], [0.393, 0.676, 15.408], [-0.189, 4.805, 17.308], [4.663, 7.119, 17.37], [3.438, 3.637, 17.288], [-3.826, 5.966, 17.345], [1.014, 8.276, 17.339], [2.227, 5.949, 17.308], [1.026, 2.486, 17.346], [-0.2, 10.59, 17.37], [-1.405, 7.13, 17.27], [-2.625, 3.645, 17.358], [1.643, 4.225, 19.355], [0.433, 0.732, 19.368], [-0.82, 8.845, 19.375], [-2.023, 5.382, 19.383], [2.844, 7.711, 19.344], [0.398, 6.531, 19.344], [-0.79, 3.079, 19.367], [4.058, 5.366, 19.348], [-3.21, 7.7, 19.361], [1.621, 10.02, 19.382], [-0.219, 4.834, 21.388], [4.7, 7.12, 21.323], [3.491, 3.638, 21.394], [-3.847, 5.932, 21.409], [0.973, 8.271, 21.329], [2.244, 5.993, 21.335], [1.067, 2.484, 21.34], [-0.203, 10.621, 21.457], [-1.443, 7.096, 21.55], [-2.636, 3.595, 21.483]]}, "structure_relaxed_in_r2scan": {"lattice_angstrom": [[6.077, 5.808, 0.0], [-6.077, 5.808, 0.0], [3.147, -1.356, 39.742]], "species": ["Rh", "Rh", "Rh", "Rh", "Rh", "Rh", "Rh", "Rh", "Rh", "Rh", "Ga", "Ga", "Ga", "Rh", "Hf", "Hf", "Hf", "Hf", "Hf", "O", "O", "O", "O", "O", "O", "O", "O", "O", "O", "O", "O", "O", "O", "Ga", "O", "Ga", "Ga", "Ga", "Ga", "Ga", "Ga", "Ga", "O", "O", "O", "O", "O", "O", "O", "O", "Ga", "Ga", "Ga", "Ga", "Ga", "Ga", "Ga", "Ga", "O", "O", "O", "O", "O", "O", "O", "O", "O", "O", "O", "O", "O", "O", "O", "O", "Ga", "Ga", "Ga", "Ga", "Ga", "Ga", "Ga", "Ga", "O", "O", "O", "O", "O", "O", "O", "O", "Ga", "Ga", "Ga", "Ga", "Ga", "Ga", "Ga", "Ga", "O", "O", "O", "O", "O", "O", "O", "O", "O", "O", "O", "O", "O", "O", "O", "O", "Ga", "Ga", "Ga", "Ga", "Ga", "Ga", "Ga", "Ga", "O", "O", "O", "O", "O", "O", "O", "O", "Ga", "Ga", "Ga", "Ga", "Ga", "Ga", "Ga", "Ga", "O", "O", "O", "O", "O", "O", "O", "O", "O", "O", "O", "O", "O", "O", "O", "Ga", "O", "Ga", "Ga", "Ga", "Ga", "Ga", "Ga", "Ga", "O", "O", "O", "O", "O", "O", "O", "O", "Ga", "Ga", "Ga", "Ga", "O", "Ga", "Hf", "O", "O", "O", "O", "O", "Ga", "O", "Hf", "Rh", "Hf", "Hf", "Rh", "Hf", "Rh", "Hf", "Rh", "Rh", "Rh", "Rh", "Rh", "Rh", "Rh", "Rh", "Rh", "Rh", "Rh", "Rh", "Hf", "Hf", "Hf", "Hf", "Hf", "Rh", "Rh", "Rh", "Rh", "Rh", "Rh", "Rh", "Rh", "Rh", "Rh", "Rh", "Rh", "Rh", "Rh", "Rh", "Hf", "Hf", "Hf", "Hf", "Hf", "Rh", "Rh", "Rh", "Rh", "Rh"], "cartesian_positions_angstrom": [[-1.456, 5.687, -16.452], [-3.819, 4.366, -16.401], [0.655, 7.157, -16.195], [-0.435, 3.259, -16.129], [4.323, 5.38, -16.151], [1.935, 4.463, -16.091], [3.416, 7.921, -16.166], [0.448, 0.772, -15.921], [-2.149, 8.376, -15.854], [0.064, 9.556, -15.661], [-3.38, 6.397, -15.283], [2.38, 6.37, -14.667], [0.105, 5.271, -14.576], [-2.115, 4.262, -14.304], [1.496, 2.743, -14.245], [4.421, 4.368, -13.519], [-1.452, 1.689, -13.342], [1.425, 10.193, -13.285], [-1.541, 7.096, -13.204], [-3.159, 5.884, -13.122], [5.907, 5.711, -13.031], [3.249, 5.955, -13.028], [-0.156, 8.763, -12.806], [-3.054, 2.973, -12.824], [-2.963, 8.685, -12.801], [0.152, 2.776, -12.766], [-1.411, 7.22, -11.111], [1.479, 10.129, -11.064], [-1.507, 1.588, -11.064], [-1.573, 9.99, -10.968], [1.521, 7.523, -10.855], [1.483, 4.309, -10.862], [-1.51, 4.162, -10.844], [-3.022, 2.922, -10.835], [1.55, 1.703, -10.81], [-0.006, 8.696, -10.81], [0.044, 2.986, -10.818], [2.91, 3.043, -10.798], [4.556, 5.819, -10.063], [-4.56, 5.886, -10.015], [1.524, 5.911, -9.989], [-1.509, 5.744, -9.953], [-0.018, 0.017, -8.999], [3.071, 5.882, -8.978], [-3.046, 5.844, -8.965], [0.001, 5.904, -8.934], [-0.026, 8.74, -8.889], [-3.047, 2.922, -8.882], [-3.011, 8.714, -8.87], [-0.013, 2.888, -8.856], [1.522, 2.927, -7.861], [1.508, 8.737, -7.86], [-1.531, 2.934, -7.841], [-1.518, 8.748, -7.815], [-0.005, 11.558, -7.049], [3.044, 5.749, -7.044], [-3.047, 5.74, -7.031], [0.004, 5.738, -7.023], [1.53, 4.536, -6.966], [-4.57, 4.533, -6.963], [-1.525, 4.54, -6.949], [4.56, 4.543, -6.932], [-4.558, 7.145, -6.871], [1.519, 7.154, -6.866], [4.555, 7.15, -6.86], [-1.523, 7.152, -6.852], [-3.042, 5.968, -5.031], [0.003, 0.163, -5.032], [0.003, 5.967, -5.031], [3.034, 5.97, -5.031], [-3.038, 8.578, -4.931], [0.0, 2.77, -4.931], [0.0, 8.578, -4.931], [3.038, 8.578, -4.931], [-1.519, 7.369, -4.864], [1.519, 1.561, -4.864], [1.519, 7.369, -4.864], [-1.519, 1.561, -4.864], [-3.038, 4.38, -4.054], [0.0, 10.188, -4.054], [0.0, 4.38, -4.054], [3.038, 4.38, -4.054], [-1.519, 4.423, -3.02], [-4.557, 4.423, -3.02], [1.519, 4.423, -3.02], [4.557, 4.423, -3.02], [-1.519, 7.234, -2.931], [-4.557, 7.234, -2.931], [1.519, 7.234, -2.931], [4.557, 7.234, -2.931], [0.0, 7.276, -1.897], [-3.038, 7.276, -1.897], [3.038, 7.276, -1.897], [0.0, 1.469, -1.897], [-1.519, 4.288, -1.087], [1.519, 10.096, -1.087], [1.519, 4.288, -1.087], [-1.519, 10.096, -1.087], [0.0, 3.079, -1.02], [-3.038, 3.079, -1.02], [3.038, 3.079, -1.02], [0.0, 8.886, -1.02], [0.0, 5.69, -0.913], [-3.038, 5.69, -0.913], [3.038, 5.69, -0.913], [0.0, 11.498, -0.913], [-1.519, 4.504, 0.913], [-4.557, 4.504, 0.913], [1.519, 4.504, 0.913], [4.557, 4.504, 0.913], [-1.519, 7.116, 1.02], [-4.557, 7.116, 1.02], [1.519, 7.116, 1.02], [4.557, 7.116, 1.02], [0.0, 5.907, 1.087], [-3.038, 5.907, 1.087], [3.038, 5.907, 1.087], [0.0, 0.099, 1.087], [-1.519, 2.918, 1.897], [1.519, 8.726, 1.897], [1.519, 2.918, 1.897], [-1.519, 8.726, 1.897], [0.0, 2.961, 2.931], [-3.038, 2.961, 2.931], [3.038, 2.961, 2.931], [0.0, 8.769, 2.931], [0.0, 5.772, 3.02], [-3.038, 5.772, 3.02], [3.038, 5.772, 3.02], [0.0, 11.58, 3.02], [1.519, 5.814, 4.054], [-1.519, 5.814, 4.054], [4.557, 5.814, 4.054], [-4.557, 5.814, 4.054], [0.0, 2.826, 4.864], [3.038, 8.634, 4.864], [-3.038, 8.634, 4.864], [0.0, 8.634, 4.864], [1.519, 1.616, 4.931], [-1.519, 1.616, 4.931], [-1.519, 7.424, 4.931], [1.519, 7.424, 4.931], [1.522, 4.235, 5.048], [-1.513, 4.231, 5.032], [-1.51, 10.037, 5.04], [1.522, 10.038, 5.04], [-3.04, 3.052, 6.862], [3.079, 3.035, 6.86], [-0.007, 3.054, 6.877], [-0.002, 8.828, 6.886], [-3.026, 5.711, 6.953], [0.006, 11.478, 6.957], [3.066, 5.682, 6.982], [-1.532, 4.478, 6.994], [-0.005, 5.689, 7.011], [-4.548, 4.476, 7.011], [1.542, 4.48, 7.01], [4.573, 4.445, 7.047], [-0.008, 1.456, 7.868], [3.06, 7.291, 7.893], [-2.967, 7.295, 7.892], [0.011, 7.283, 7.943], [1.555, 1.483, 8.89], [-1.595, 4.414, 8.912], [1.588, 4.3, 8.892], [1.516, 10.118, 8.906], [1.543, 7.257, 8.971], [4.572, 7.298, 8.942], [-1.505, 10.054, 8.97], [-1.496, 7.266, 9.09], [-0.001, 4.305, 9.757], [-3.085, 4.347, 9.976], [0.027, 10.086, 9.975], [3.082, 4.864, 9.96], [-0.056, 2.805, 10.819], [1.742, 6.898, 10.958], [1.668, 1.725, 10.97], [6.038, 5.838, 10.94], [0.066, 5.651, 11.004], [0.329, 8.577, 11.05], [-2.905, 2.888, 11.025], [2.896, 3.347, 11.119], [-1.198, 7.241, 11.075], [-3.454, 5.712, 11.159], [4.543, 7.207, 11.276], [2.49, 6.32, 13.272], [-0.089, 4.976, 13.163], [3.28, 3.683, 13.174], [-0.472, 11.173, 13.207], [0.721, 8.577, 13.207], [-2.491, 3.207, 13.274], [-3.678, 5.665, 13.299], [0.758, 2.23, 13.381], [-1.526, 7.182, 13.427], [1.574, 4.275, 15.163], [0.404, 6.639, 15.221], [-0.899, 8.982, 15.28], [-3.349, 7.703, 15.274], [-2.005, 5.34, 15.274], [4.026, 5.482, 15.337], [1.564, 10.02, 15.318], [-0.857, 3.049, 15.366], [2.831, 7.762, 15.423], [0.356, 0.723, 15.431], [-0.23, 4.835, 17.327], [4.63, 7.151, 17.425], [3.386, 3.671, 17.314], [-3.872, 5.992, 17.356], [0.956, 8.308, 17.376], [2.179, 5.996, 17.346], [0.985, 2.516, 17.382], [-0.243, 10.621, 17.392], [-1.458, 7.156, 17.315], [-2.672, 3.674, 17.393], [1.592, 4.261, 19.385], [0.387, 0.745, 19.419], [-0.863, 8.876, 19.412], [-2.091, 5.412, 19.426], [2.786, 7.746, 19.386], [0.337, 6.556, 19.376], [-0.843, 3.12, 19.399], [4.013, 5.393, 19.382], [-3.261, 7.728, 19.403], [1.572, 10.052, 19.417], [-0.257, 4.858, 21.419], [4.662, 7.154, 21.35], [3.459, 3.665, 21.416], [-3.901, 5.959, 21.479], [0.888, 8.296, 21.384], [2.194, 6.041, 21.376], [1.034, 2.519, 21.364], [-0.261, 10.66, 21.547], [-1.502, 7.106, 21.638], [-2.706, 3.614, 21.536]]}}], "notes_on_the_results": {"notes": ["in cells 1, 2 and 3 one or more of the contact's atoms have at least four O neighbours, as in their oxide, which the mixed layer's thickness can miss; the barrier is that of this reacted interface", "at electron barriers under 0.31 eV the Fermi level is inside r²SCAN's own conduction band, whose electrons may hold the barrier up", "in all of its cells the two crystals have mixed, so the interface isn't abrupt: the barrier there is that of the mixed layer found, and not of the contact's own crystal and face, and the interface energy includes the heat of that reaction, as far as this thin cell and short search let it go", "the search could add or remove atoms at the chemical potentials given, as if from a reservoir, and the interface energy includes what that gained; had the two crystals been their only source, with pure elements left over, the same cells would give 1.44 J/m², or less if those elements reacted in turn", "the valence edge is the highest level on the k-mesh, without spin–orbit coupling, so the gap and the hole barrier may be a little over this method's converged values"]}, "run_times": ["structure search with the learned potential PET-MAD, 3 runs (155 to 234 atoms): 483 to 1,161 s each on 16 vCPUs (AMD EPYC, Intel Xeon).", "r²SCAN relaxation, 3 runs (155 to 234 atoms): 535 to 817 s each on 16 vCPUs (AMD EPYC).", "r²SCAN single point (225 atoms): 403 s on 60 vCPUs (AMD EPYC).", "r²SCAN single point (155 atoms): 417 s on 16 vCPUs (Intel Xeon).", "r²SCAN single point (234 atoms): 418 s on 60 vCPUs (Intel Xeon)."]}